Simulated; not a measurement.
{"material": "amorphous Er₂Ti₂O₇ on GaN", "family": "amorphous insulators on GaN and silicon carbide", "design": {"channel": "GaN", "host": "Ti", "guest": "Er", "share": 0.5, "nitrogen": 0}, "what": "one periodic stack of amorphous Er₂Ti₂O₇ and GaN(0001), with two interfaces", "formula": "Er20Ga120Ti20H18N120O79", "method": "Quenched from the melt with the learned potential PET-MAD, and partly relaxed in r²SCAN (our DFT code) with the channel's inner planes held. The barriers use this stack's line-up, HSE06 edges for the channel, and dielectric-dependent PBE0 edges for the vibrating glass. The channel is two mirrored halves, whose backs are capped with hydrogen and face each other across a gap.", "check_against_measurements": {"summary": "Barriers for holes were compared with 18 photoemission values from three groups, mostly of simple oxides on GaN. A change of insulator within one group's values was 0.63 eV off, against 1.03 eV for predicting no change, but among the metal oxides alone it was hardly better than predicting no change. Barriers for electrons failed the same check (1.6 eV off, no better than no change), and oxynitrides, the interface's own dipole and the other properties are unchecked.", "properties": {"barrier for holes": {"bar": "missed, with an error in a change of 0.63 eV, where 0.5 was allowed and predicting no change gives 1.03", "least_change_taken_as_resolved": "0.65 eV"}}, "failed": {"barrier for electrons": "an error in a change of 1.63 eV, against a bar of 0.50 and 1.60 for predicting no change"}}, "known_limit": "Against 12 measured cases on GaN and SiC, ten of this method's conduction edges were within about 0.8 eV, as often high as low. MgO's was about 3 eV too low, and that of an oxide of Al and Ti 1.5 eV too high. So a change in the barrier for electrons between insulators was no better than predicting none. Where our DFT code holds a lanthanide's 4f shell in the core, it uses pslibrary's PAW files with an added f projector. That projector was set by agreement with VASP, so a repeat in VASP isn't wholly independent.", "caveats": ["The learned potential treated Er as Y. DFT has Er with its 4f shell in the core, so the edges leave out any 4f levels.", "By our own rule, a cell is partly crystallised if its cations' strongest Bragg peak is over half a perfect crystal's. Glassy ones have 0.15 to 0.4 of it, and some lie between.", "The hybrid's gaps of these glasses can miss those of real films by about 2 eV either way. Silica's is 9.9 eV against a measured 8.9 (Afanas'ev and Stesmans, 2000), and MgO's barriers on GaN are 2.3 eV for holes and 0.1 for electrons, against a measured 1.2 and 2.8 (Supardan and colleagues, 2019)."], "against_photoemission": "This very pair wasn't compared. In the check's TiO₂ on GaN, the insulator's conduction edge over the channel's valence edge is 0.53 eV above one group's measured value, and the barrier for holes is 0.34 eV above one group's measured value. This design may miss by another amount.", "quench_ps": 13.8, "partly_crystallised": false, "strongest_bragg_peak_of_the_cations": 0.29, "barriers_ev": {"electrons": 1.029, "holes": 1.181}, "r2scan_gap_at_one_k_point_ev": 2.147, "largest_force_left_ev_angstrom": 0.028, "structure_from_learned_potential": {"lattice_angstrom": [[9.567, 5.524, 0.0], [-9.567, 5.524, 0.0], [0.0, 0.0, 45.672]], "sites_fractional": [["Ga", 0.9931, 0.4987, 0.6166], ["Ga", 0.1623, 0.8332, 0.6167], ["Ga", 0.9982, 0.0003, 0.6149], ["Ga", 0.1665, 0.3304, 0.617], ["Ga", 0.3213, 0.6565, 0.6169], ["Ga", 0.3322, 0.1688, 0.6165], ["Ga", 0.4976, 0.5042, 0.6115], ["Ga", 0.6649, 0.8341, 0.6142], ["Ga", 0.4909, 0.9936, 0.6133], ["Ga", 0.6607, 0.328, 0.6114], ["Ga", 0.8287, 0.6658, 0.6144], ["Ga", 0.8274, 0.1647, 0.6131], ["N", 0.1593, 0.6652, 0.6014], ["N", 0.3282, 0.0005, 0.6009], ["N", 0.1653, 0.1663, 0.6008], ["N", 0.3269, 0.4971, 0.6001], ["N", 0.4924, 0.8259, 0.6017], ["N", 0.496, 0.3346, 0.6002], ["N", 0.6662, 0.6691, 0.5993], ["N", 0.8313, 0.9998, 0.6001], ["N", 0.6592, 0.1597, 0.5988], ["N", 0.8286, 0.4989, 0.6005], ["N", 0.996, 0.8314, 0.6013], ["N", 0.9985, 0.3328, 0.6021], ["Ga", 0.1657, 0.6667, 0.5586], ["Ga", 0.3321, 0.0002, 0.558], ["Ga", 0.1669, 0.1672, 0.5582], ["Ga", 0.3314, 0.4997, 0.5576], ["Ga", 0.4986, 0.8316, 0.5582], ["Ga", 0.4986, 0.3328, 0.5573], ["Ga", 0.6673, 0.6674, 0.557], ["Ga", 0.8335, 0.9998, 0.5575], ["Ga", 0.6657, 0.1652, 0.5567], ["Ga", 0.8338, 0.5005, 0.5576], ["Ga", 0.0001, 0.8332, 0.5582], ["Ga", 0.0008, 0.3339, 0.5585], ["N", 0.0, 0.5, 0.5435], ["N", 0.1667, 0.8333, 0.5435], ["N", 0.0, 0.0, 0.5435], ["N", 0.1667, 0.3333, 0.5435], ["N", 0.3333, 0.6667, 0.5435], ["N", 0.3333, 0.1667, 0.5435], ["N", 0.5, 0.5, 0.5435], ["N", 0.6667, 0.8333, 0.5435], ["N", 0.5, 0.0, 0.5435], ["N", 0.6667, 0.3333, 0.5435], ["N", 0.8333, 0.6667, 0.5435], ["N", 0.8333, 0.1667, 0.5435], ["Ga", 0.0, 0.5, 0.5006], ["Ga", 0.1667, 0.8333, 0.5006], ["Ga", 0.0, 0.0, 0.5006], ["Ga", 0.1667, 0.3333, 0.5006], ["Ga", 0.3333, 0.6667, 0.5006], ["Ga", 0.3333, 0.1667, 0.5006], ["Ga", 0.5, 0.5, 0.5006], ["Ga", 0.6667, 0.8333, 0.5006], ["Ga", 0.5, 0.0, 0.5006], ["Ga", 0.6667, 0.3333, 0.5006], ["Ga", 0.8333, 0.6667, 0.5006], ["Ga", 0.8333, 0.1667, 0.5006], ["N", 0.1667, 0.6667, 0.4866], ["N", 0.3333, 1.0, 0.4866], ["N", 0.1667, 0.1667, 0.4866], ["N", 0.3333, 0.5, 0.4866], ["N", 0.5, 0.8333, 0.4866], ["N", 0.5, 0.3333, 0.4866], ["N", 0.6667, 0.6667, 0.4866], ["N", 0.8333, 1.0, 0.4866], ["N", 0.6667, 0.1667, 0.4866], ["N", 0.8333, 0.5, 0.4866], ["N", 0.0, 0.8333, 0.4866], ["N", 1.0, 0.3333, 0.4866], ["Ga", 0.1667, 0.6667, 0.4437], ["Ga", 0.3333, 1.0, 0.4437], ["Ga", 0.1667, 0.1667, 0.4437], ["Ga", 0.3333, 0.5, 0.4437], ["Ga", 0.5, 0.8333, 0.4437], ["Ga", 0.5, 0.3333, 0.4437], ["Ga", 0.6667, 0.6667, 0.4437], ["Ga", 0.8333, 1.0, 0.4437], ["Ga", 0.6667, 0.1667, 0.4437], ["Ga", 0.8333, 0.5, 0.4437], ["Ga", 0.0, 0.8333, 0.4437], ["Ga", 1.0, 0.3333, 0.4437], ["N", 0.0, 0.5, 0.4297], ["N", 0.1667, 0.8333, 0.4297], ["N", 0.0, 0.0, 0.4297], ["N", 0.1667, 0.3333, 0.4297], ["N", 0.3333, 0.6667, 0.4297], ["N", 0.3333, 0.1667, 0.4297], ["N", 0.5, 0.5, 0.4297], ["N", 0.6667, 0.8333, 0.4297], ["N", 0.5, 0.0, 0.4297], ["N", 0.6667, 0.3333, 0.4297], ["N", 0.8333, 0.6667, 0.4297], ["N", 0.8333, 0.1667, 0.4297], ["Ga", 0.0, 0.5, 0.3869], ["Ga", 0.1667, 0.8333, 0.3869], ["Ga", 0.0, 0.0, 0.3869], ["Ga", 0.1667, 0.3333, 0.3869], ["Ga", 0.3333, 0.6667, 0.3869], ["Ga", 0.3333, 0.1667, 0.3869], ["Ga", 0.5, 0.5, 0.3869], ["Ga", 0.6667, 0.8333, 0.3869], ["Ga", 0.5, 0.0, 0.3869], ["Ga", 0.6667, 0.3333, 0.3869], ["Ga", 0.8333, 0.6667, 0.3869], ["Ga", 0.8333, 0.1667, 0.3869], ["N", 0.1667, 0.6667, 0.3729], ["N", 0.3333, 1.0, 0.3729], ["N", 0.1667, 0.1667, 0.3729], ["N", 0.3333, 0.5, 0.3729], ["N", 0.5, 0.8333, 0.3729], ["N", 0.5, 0.3333, 0.3729], ["N", 0.6667, 0.6667, 0.3729], ["N", 0.8333, 1.0, 0.3729], ["N", 0.6667, 0.1667, 0.3729], ["N", 0.8333, 0.5, 0.3729], ["N", 0.0, 0.8333, 0.3729], ["N", 1.0, 0.3333, 0.3729], ["H", 0.3333, 1.0, 0.3505], ["H", 0.1667, 0.1667, 0.3505], ["H", 0.3333, 0.5, 0.3505], ["H", 0.5, 0.8333, 0.3505], ["H", 0.6667, 0.6667, 0.3505], ["H", 0.6667, 0.1667, 0.3505], ["H", 0.8333, 0.5, 0.3505], ["H", 0.0, 0.8333, 0.3505], ["H", 1.0, 0.3333, 0.3505], ["Ga", 0.9999, 0.5057, 0.9983], ["Ga", 0.1662, 0.8329, 0.0069], ["Ga", 0.0005, 0.0048, 0.9985], ["Ga", 0.166, 0.3402, 0.9984], ["Ga", 0.3404, 0.6704, 0.0006], ["Ga", 0.3344, 0.175, 1.0], ["Ga", 0.502, 0.505, 0.9995], ["Ga", 0.6706, 0.8375, 0.9999], ["Ga", 0.5004, 0.0022, 0.9984], ["Ga", 0.6683, 0.3399, 0.0017], ["Ga", 0.8334, 0.6728, 0.0002], ["Ga", 0.8357, 0.1715, 0.0009], ["N", 0.1724, 0.6698, 0.0147], ["N", 0.3343, 0.004, 0.0126], ["N", 0.1655, 0.171, 0.0132], ["N", 0.3343, 0.5012, 0.0142], ["N", 0.5043, 0.8409, 0.0137], ["N", 0.5016, 0.3384, 0.0144], ["N", 0.6668, 0.6707, 0.015], ["N", 0.8353, 0.0046, 0.0141], ["N", 0.6647, 0.1687, 0.0135], ["N", 0.8346, 0.5064, 0.0143], ["N", 0.0025, 0.8391, 0.0142], ["N", 0.999, 0.3393, 0.0141], ["Ga", 0.1672, 0.6649, 0.0575], ["Ga", 0.3355, 0.0022, 0.0571], ["Ga", 0.1659, 0.1675, 0.0561], ["Ga", 0.3334, 0.4994, 0.0566], ["Ga", 0.5011, 0.8345, 0.0566], ["Ga", 0.5006, 0.3349, 0.0569], ["Ga", 0.6661, 0.6668, 0.0569], ["Ga", 0.8334, 0.0004, 0.0567], ["Ga", 0.6667, 0.1668, 0.0566], ["Ga", 0.8342, 0.5011, 0.0567], ["Ga", 0.9985, 0.8342, 0.0575], ["Ga", 0.0003, 0.3343, 0.0565], ["N", 0.0, 0.5, 0.0709], ["N", 0.1667, 0.8333, 0.0709], ["N", 0.0, 0.0, 0.0709], ["N", 0.1667, 0.3333, 0.0709], ["N", 0.3333, 0.6667, 0.0709], ["N", 0.3333, 0.1667, 0.0709], ["N", 0.5, 0.5, 0.0709], ["N", 0.6667, 0.8333, 0.0709], ["N", 0.5, 0.0, 0.0709], ["N", 0.6667, 0.3333, 0.0709], ["N", 0.8333, 0.6667, 0.0709], ["N", 0.8333, 0.1667, 0.0709], ["Ga", 0.0, 0.5, 0.1137], ["Ga", 0.1667, 0.8333, 0.1137], ["Ga", 0.0, 0.0, 0.1137], ["Ga", 0.1667, 0.3333, 0.1137], ["Ga", 0.3333, 0.6667, 0.1137], ["Ga", 0.3333, 0.1667, 0.1137], ["Ga", 0.5, 0.5, 0.1137], ["Ga", 0.6667, 0.8333, 0.1137], ["Ga", 0.5, 0.0, 0.1137], ["Ga", 0.6667, 0.3333, 0.1137], ["Ga", 0.8333, 0.6667, 0.1137], ["Ga", 0.8333, 0.1667, 0.1137], ["N", 0.1667, 0.6667, 0.1277], ["N", 0.3333, 1.0, 0.1277], ["N", 0.1667, 0.1667, 0.1277], ["N", 0.3333, 0.5, 0.1277], ["N", 0.5, 0.8333, 0.1277], ["N", 0.5, 0.3333, 0.1277], ["N", 0.6667, 0.6667, 0.1277], ["N", 0.8333, 1.0, 0.1277], ["N", 0.6667, 0.1667, 0.1277], ["N", 0.8333, 0.5, 0.1277], ["N", 0.0, 0.8333, 0.1277], ["N", 1.0, 0.3333, 0.1277], ["Ga", 0.1667, 0.6667, 0.1706], ["Ga", 0.3333, 1.0, 0.1706], ["Ga", 0.1667, 0.1667, 0.1706], ["Ga", 0.3333, 0.5, 0.1706], ["Ga", 0.5, 0.8333, 0.1706], ["Ga", 0.5, 0.3333, 0.1706], ["Ga", 0.6667, 0.6667, 0.1706], ["Ga", 0.8333, 1.0, 0.1706], ["Ga", 0.6667, 0.1667, 0.1706], ["Ga", 0.8333, 0.5, 0.1706], ["Ga", 0.0, 0.8333, 0.1706], ["Ga", 1.0, 0.3333, 0.1706], ["N", 0.0, 0.5, 0.1846], ["N", 0.1667, 0.8333, 0.1846], ["N", 0.0, 0.0, 0.1846], ["N", 0.1667, 0.3333, 0.1846], ["N", 0.3333, 0.6667, 0.1846], ["N", 0.3333, 0.1667, 0.1846], ["N", 0.5, 0.5, 0.1846], ["N", 0.6667, 0.8333, 0.1846], ["N", 0.5, 0.0, 0.1846], ["N", 0.6667, 0.3333, 0.1846], ["N", 0.8333, 0.6667, 0.1846], ["N", 0.8333, 0.1667, 0.1846], ["Ga", 0.0, 0.5, 0.2275], ["Ga", 0.1667, 0.8333, 0.2275], ["Ga", 0.0, 0.0, 0.2275], ["Ga", 0.1667, 0.3333, 0.2275], ["Ga", 0.3333, 0.6667, 0.2275], ["Ga", 0.3333, 0.1667, 0.2275], ["Ga", 0.5, 0.5, 0.2275], ["Ga", 0.6667, 0.8333, 0.2275], ["Ga", 0.5, 0.0, 0.2275], ["Ga", 0.6667, 0.3333, 0.2275], ["Ga", 0.8333, 0.6667, 0.2275], ["Ga", 0.8333, 0.1667, 0.2275], ["N", 0.1667, 0.6667, 0.2415], ["N", 0.3333, 1.0, 0.2415], ["N", 0.1667, 0.1667, 0.2415], ["N", 0.3333, 0.5, 0.2415], ["N", 0.5, 0.8333, 0.2415], ["N", 0.5, 0.3333, 0.2415], ["N", 0.6667, 0.6667, 0.2415], ["N", 0.8333, 1.0, 0.2415], ["N", 0.6667, 0.1667, 0.2415], ["N", 0.8333, 0.5, 0.2415], ["N", 0.0, 0.8333, 0.2415], ["N", 1.0, 0.3333, 0.2415], ["H", 0.3333, 1.0, 0.2638], ["H", 0.1667, 0.1667, 0.2638], ["H", 0.3333, 0.5, 0.2638], ["H", 0.5, 0.8333, 0.2638], ["H", 0.6667, 0.6667, 0.2638], ["H", 0.6667, 0.1667, 0.2638], ["H", 0.8333, 0.5, 0.2638], ["H", 0.0, 0.8333, 0.2638], ["H", 1.0, 0.3333, 0.2638], ["O", 0.55, 0.7339, 0.7683], ["Er", 0.191, 0.9829, 0.815], ["Ti", 0.021, 0.5958, 0.7397], ["O", 0.1743, 0.8522, 0.6569], ["O", 0.9709, 0.5063, 0.779], ["O", 0.9167, 0.176, 0.8566], ["O", 0.2223, 0.1984, 0.7966], ["O", 0.0901, 0.0587, 0.8473], ["O", 0.1112, 0.8297, 0.8663], ["O", 0.6772, 0.7718, 0.7121], ["O", 0.1861, 0.3382, 0.6575], ["Ti", 0.5574, 0.096, 0.8063], ["O", 0.2018, 0.3663, 0.8342], ["Ti", 0.2409, 0.2765, 0.7561], ["O", 0.2674, 0.9355, 0.7136], ["O", 0.4793, 0.7433, 0.854], ["O", 0.4557, 0.9686, 0.8752], ["O", 0.4124, 0.8166, 0.7308], ["O", 0.5603, 0.8704, 0.9122], ["Ti", 0.3612, 0.2526, 0.9238], ["Er", 0.8558, 0.018, 0.6839], ["O", 0.2583, 0.8239, 0.8189], ["O", 0.0191, 0.5529, 0.9605], ["O", 0.2683, 0.2178, 0.7202], ["Er", 0.1041, 0.9968, 0.8926], ["Ti", 0.048, 0.1862, 0.8322], ["O", 0.4803, 0.9855, 0.6552], ["Ti", 0.4379, 0.9249, 0.9153], ["O", 0.4327, 0.3438, 0.8477], ["Ti", 0.3544, 0.3753, 0.8163], ["O", 0.5189, 0.5232, 0.9593], ["O", 0.9404, 0.7839, 0.9099], ["O", 0.7706, 0.6698, 0.8609], ["Ti", 0.6361, 0.1355, 0.6709], ["O", 0.9283, 0.1191, 0.7992], ["O", 0.6507, 0.2938, 0.6511], ["Er", 0.7776, 0.4577, 0.6827], ["Ti", 0.6749, 0.1851, 0.9441], ["O", 0.8218, 0.175, 0.9597], ["O", 0.9919, 0.975, 0.7168], ["O", 0.42, 0.1103, 0.8254], ["O", 0.6537, 0.0059, 0.7032], ["O", 0.7176, 0.0058, 0.7569], ["O", 0.8837, 0.9861, 0.9063], ["Er", 0.787, 0.2109, 0.7345], ["O", 0.3703, 0.6774, 0.961], ["O", 0.6778, 0.8317, 0.9595], ["O", 0.4015, 0.4246, 0.7732], ["O", 0.6775, 0.3394, 0.9603], ["Ti", 0.9854, 0.875, 0.7472], ["O", 0.9755, 0.9974, 0.9587], ["Er", 0.2772, 0.751, 0.8621], ["O", 0.7983, 0.6485, 0.6561], ["Ti", 0.7843, 0.4251, 0.7909], ["Ti", 0.5091, 0.6642, 0.9376], ["O", 0.9426, 0.2223, 0.7054], ["O", 0.6656, 0.6827, 0.9142], ["O", 0.849, 0.8494, 0.7744], ["Ti", 0.1014, 0.6643, 0.8073], ["O", 0.5297, 0.3819, 0.9041], ["O", 0.1587, 0.6073, 0.7149], ["Er", 0.3744, 0.3733, 0.6837], ["Ti", 0.5981, 0.8668, 0.7315], ["Ti", 0.4915, 0.724, 0.8127], ["O", 0.6523, 0.2374, 0.7037], ["O", 0.6726, 0.19, 0.9056], ["O", 0.0046, 0.0087, 0.6549], ["O", 0.8611, 0.5154, 0.8935], ["O", 0.3899, 0.5235, 0.7189], ["O", 0.7915, 0.1422, 0.6534], ["O", 0.1919, 0.214, 0.9103], ["O", 0.0218, 0.3787, 0.9036], ["O", 0.2808, 0.6311, 0.6562], ["O", 0.3377, 0.1879, 0.6568], ["O", 0.9489, 0.7076, 0.7312], ["Er", 0.6638, 0.9757, 0.8628], ["O", 0.8334, 0.6998, 0.9612], ["Er", 0.1737, 0.0239, 0.6831], ["O", 0.5065, 0.5437, 0.6519], ["O", 0.5087, 0.0262, 0.9563], ["Er", 0.5306, 0.5639, 0.8736], ["Er", 0.513, 0.2027, 0.869], ["O", 0.7107, 0.5254, 0.7753], ["Ti", 0.8291, 0.8504, 0.9354], ["O", 0.2718, 0.7665, 0.9115], ["Er", 0.0842, 0.424, 0.6839], ["Er", 0.585, 0.5717, 0.743], ["Ti", 0.3016, 0.9053, 0.7503], ["Er", 0.7317, 0.5268, 0.931], ["O", 0.1462, 0.3574, 0.9595], ["O", 0.6982, 0.2385, 0.7822], ["O", 0.7881, 0.4622, 0.828], ["Ti", 0.9293, 0.6878, 0.8768], ["O", 0.3441, 0.095, 0.9051], ["O", 0.6878, 0.8311, 0.6549], ["O", 0.889, 0.4386, 0.7225], ["O", 0.9975, 0.7483, 0.809], ["O", 0.1565, 0.9505, 0.7655], ["Ti", 0.6576, 0.6674, 0.673], ["Er", 0.3116, 0.8015, 0.6823], ["Er", 0.7702, 0.6781, 0.8133], ["O", 0.3867, 0.5652, 0.9086], ["O", 0.3149, 0.6277, 0.8032], ["Er", 0.1706, 0.5449, 0.9329], ["O", 0.9601, 0.4798, 0.6567], ["O", 0.7329, 0.8538, 0.8253], ["Ti", 0.7769, 0.9586, 0.7915], ["O", 0.3488, 0.2018, 0.9608], ["O", 0.6185, 0.5069, 0.6998], ["O", 0.1852, 0.7196, 0.7655], ["O", 0.442, 0.0309, 0.7714], ["O", 0.1426, 0.3597, 0.7545], ["Er", 0.9988, 0.1993, 0.9282], ["O", 0.0727, 0.5717, 0.8434], ["Er", 0.3016, 0.5906, 0.7535], ["O", 0.5838, 0.9437, 0.8109], ["O", 0.6725, 0.175, 0.8437], ["O", 0.5245, 0.5744, 0.8212], ["Er", 0.8995, 0.3694, 0.8654]]}, "structure_after_r2scan": {"lattice_angstrom": [[9.567, 5.524, 0.0], [-9.567, 5.524, 0.0], [0.0, 0.0, 45.672]], "sites_fractional": [["Ga", 0.9953, 0.4962, 0.6169], ["Ga", 0.1645, 0.8316, 0.6169], ["Ga", 0.0008, 0.9994, 0.6153], ["Ga", 0.1692, 0.3302, 0.6173], ["Ga", 0.3241, 0.6564, 0.6167], ["Ga", 0.3335, 0.1671, 0.6166], ["Ga", 0.4994, 0.5025, 0.6116], ["Ga", 0.6679, 0.8319, 0.6145], ["Ga", 0.493, 0.992, 0.6136], ["Ga", 0.6629, 0.3261, 0.6121], ["Ga", 0.8307, 0.6629, 0.6144], ["Ga", 0.8293, 0.1621, 0.6132], ["N", 0.1608, 0.6637, 0.6015], ["N", 0.3303, 0.9991, 0.6011], ["N", 0.1673, 0.1657, 0.601], ["N", 0.3294, 0.4963, 0.6002], ["N", 0.4959, 0.8254, 0.6018], ["N", 0.4983, 0.3328, 0.6005], ["N", 0.6683, 0.6671, 0.5994], ["N", 0.8336, 0.9977, 0.6002], ["N", 0.6612, 0.1582, 0.5991], ["N", 0.8307, 0.4964, 0.6006], ["N", 0.9978, 0.83, 0.6016], ["N", 0.0002, 0.3308, 0.6023], ["Ga", 0.1657, 0.6666, 0.5586], ["Ga", 0.3324, 0.0001, 0.5582], ["Ga", 0.1671, 0.1672, 0.5584], ["Ga", 0.3317, 0.4995, 0.5577], ["Ga", 0.4991, 0.8316, 0.5583], ["Ga", 0.4989, 0.3326, 0.5575], ["Ga", 0.6676, 0.6673, 0.5571], ["Ga", 0.8338, 0.9996, 0.5576], ["Ga", 0.6659, 0.165, 0.5569], ["Ga", 0.834, 0.5002, 0.5578], ["Ga", 0.0003, 0.8331, 0.5583], ["Ga", 0.0011, 0.3337, 0.5586], ["N", 0.0, 0.5, 0.5435], ["N", 0.1667, 0.8333, 0.5435], ["N", 0.0, 0.0, 0.5435], ["N", 0.1667, 0.3333, 0.5435], ["N", 0.3333, 0.6667, 0.5435], ["N", 0.3333, 0.1667, 0.5435], ["N", 0.5, 0.5, 0.5435], ["N", 0.6667, 0.8333, 0.5435], ["N", 0.5, 0.0, 0.5435], ["N", 0.6667, 0.3333, 0.5435], ["N", 0.8333, 0.6667, 0.5435], ["N", 0.8333, 0.1667, 0.5435], ["Ga", 0.0, 0.5, 0.5006], ["Ga", 0.1667, 0.8333, 0.5006], ["Ga", 0.0, 0.0, 0.5006], ["Ga", 0.1667, 0.3333, 0.5006], ["Ga", 0.3333, 0.6667, 0.5006], ["Ga", 0.3333, 0.1667, 0.5006], ["Ga", 0.5, 0.5, 0.5006], ["Ga", 0.6667, 0.8333, 0.5006], ["Ga", 0.5, 0.0, 0.5006], ["Ga", 0.6667, 0.3333, 0.5006], ["Ga", 0.8333, 0.6667, 0.5006], ["Ga", 0.8333, 0.1667, 0.5006], ["N", 0.1667, 0.6667, 0.4866], ["N", 0.3333, 1.0, 0.4866], ["N", 0.1667, 0.1667, 0.4866], ["N", 0.3333, 0.5, 0.4866], ["N", 0.5, 0.8333, 0.4866], ["N", 0.5, 0.3333, 0.4866], ["N", 0.6667, 0.6667, 0.4866], ["N", 0.8333, 1.0, 0.4866], ["N", 0.6667, 0.1667, 0.4866], ["N", 0.8333, 0.5, 0.4866], ["N", 0.0, 0.8333, 0.4866], ["N", 1.0, 0.3333, 0.4866], ["Ga", 0.1667, 0.6667, 0.4437], ["Ga", 0.3333, 1.0, 0.4437], ["Ga", 0.1667, 0.1667, 0.4437], ["Ga", 0.3333, 0.5, 0.4437], ["Ga", 0.5, 0.8333, 0.4437], ["Ga", 0.5, 0.3333, 0.4437], ["Ga", 0.6667, 0.6667, 0.4437], ["Ga", 0.8333, 1.0, 0.4437], ["Ga", 0.6667, 0.1667, 0.4437], ["Ga", 0.8333, 0.5, 0.4437], ["Ga", 0.0, 0.8333, 0.4437], ["Ga", 1.0, 0.3333, 0.4437], ["N", 0.0, 0.5, 0.4297], ["N", 0.1667, 0.8333, 0.4297], ["N", 0.0, 0.0, 0.4297], ["N", 0.1667, 0.3333, 0.4297], ["N", 0.3333, 0.6667, 0.4297], ["N", 0.3333, 0.1667, 0.4297], ["N", 0.5, 0.5, 0.4297], ["N", 0.6667, 0.8333, 0.4297], ["N", 0.5, 0.0, 0.4297], ["N", 0.6667, 0.3333, 0.4297], ["N", 0.8333, 0.6667, 0.4297], ["N", 0.8333, 0.1667, 0.4297], ["Ga", 0.0, 0.5, 0.3869], ["Ga", 0.1667, 0.8333, 0.3869], ["Ga", 0.0, 0.0, 0.3869], ["Ga", 0.1667, 0.3333, 0.3869], ["Ga", 0.3333, 0.6667, 0.3869], ["Ga", 0.3333, 0.1667, 0.3869], ["Ga", 0.5, 0.5, 0.3869], ["Ga", 0.6667, 0.8333, 0.3869], ["Ga", 0.5, 0.0, 0.3869], ["Ga", 0.6667, 0.3333, 0.3869], ["Ga", 0.8333, 0.6667, 0.3869], ["Ga", 0.8333, 0.1667, 0.3869], ["N", 0.1667, 0.6667, 0.3729], ["N", 0.3333, 1.0, 0.3729], ["N", 0.1667, 0.1667, 0.3729], ["N", 0.3333, 0.5, 0.3729], ["N", 0.5, 0.8333, 0.3729], ["N", 0.5, 0.3333, 0.3729], ["N", 0.6667, 0.6667, 0.3729], ["N", 0.8333, 1.0, 0.3729], ["N", 0.6667, 0.1667, 0.3729], ["N", 0.8333, 0.5, 0.3729], ["N", 0.0, 0.8333, 0.3729], ["N", 1.0, 0.3333, 0.3729], ["H", 0.3333, 1.0, 0.3505], ["H", 0.1667, 0.1667, 0.3505], ["H", 0.3333, 0.5, 0.3505], ["H", 0.5, 0.8333, 0.3505], ["H", 0.6667, 0.6667, 0.3505], ["H", 0.6667, 0.1667, 0.3505], ["H", 0.8333, 0.5, 0.3505], ["H", 0.0, 0.8333, 0.3505], ["H", 1.0, 0.3333, 0.3505], ["Ga", 0.0028, 0.5051, 0.9976], ["Ga", 0.1672, 0.8323, 0.0064], ["Ga", 0.0011, 0.0027, 0.9985], ["Ga", 0.167, 0.3383, 0.9977], ["Ga", 0.3411, 0.6684, 0.9997], ["Ga", 0.3353, 0.1733, 0.999], ["Ga", 0.5032, 0.5033, 0.9989], ["Ga", 0.6714, 0.8355, 0.999], ["Ga", 0.5008, 0.0002, 0.9981], ["Ga", 0.6697, 0.3385, 0.0008], ["Ga", 0.8336, 0.6703, 0.9996], ["Ga", 0.8374, 0.17, 0.0001], ["N", 0.174, 0.6694, 0.0143], ["N", 0.3357, 0.0033, 0.0125], ["N", 0.167, 0.1696, 0.0128], ["N", 0.3354, 0.4997, 0.0138], ["N", 0.5052, 0.8389, 0.0131], ["N", 0.5027, 0.3366, 0.0139], ["N", 0.6678, 0.6694, 0.0146], ["N", 0.8355, 0.0028, 0.0137], ["N", 0.6663, 0.1674, 0.0129], ["N", 0.8365, 0.5047, 0.0137], ["N", 0.0024, 0.8369, 0.014], ["N", 0.0005, 0.3376, 0.0136], ["Ga", 0.1675, 0.6649, 0.0572], ["Ga", 0.3355, 0.0022, 0.0569], ["Ga", 0.1663, 0.1676, 0.0558], ["Ga", 0.3335, 0.4991, 0.0563], ["Ga", 0.5011, 0.8341, 0.0562], ["Ga", 0.5006, 0.3347, 0.0566], ["Ga", 0.6662, 0.6668, 0.0566], ["Ga", 0.8332, 0.0001, 0.0564], ["Ga", 0.6669, 0.1667, 0.0563], ["Ga", 0.8343, 0.5009, 0.0564], ["Ga", 0.9984, 0.8338, 0.0573], ["Ga", 0.0005, 0.3341, 0.0562], ["N", 0.0, 0.5, 0.0709], ["N", 0.1667, 0.8333, 0.0709], ["N", 0.0, 0.0, 0.0709], ["N", 0.1667, 0.3333, 0.0709], ["N", 0.3333, 0.6667, 0.0709], ["N", 0.3333, 0.1667, 0.0709], ["N", 0.5, 0.5, 0.0709], ["N", 0.6667, 0.8333, 0.0709], ["N", 0.5, 0.0, 0.0709], ["N", 0.6667, 0.3333, 0.0709], ["N", 0.8333, 0.6667, 0.0709], ["N", 0.8333, 0.1667, 0.0709], ["Ga", 0.0, 0.5, 0.1137], ["Ga", 0.1667, 0.8333, 0.1137], ["Ga", 0.0, 0.0, 0.1137], ["Ga", 0.1667, 0.3333, 0.1137], ["Ga", 0.3333, 0.6667, 0.1137], ["Ga", 0.3333, 0.1667, 0.1137], ["Ga", 0.5, 0.5, 0.1137], ["Ga", 0.6667, 0.8333, 0.1137], ["Ga", 0.5, 0.0, 0.1137], ["Ga", 0.6667, 0.3333, 0.1137], ["Ga", 0.8333, 0.6667, 0.1137], ["Ga", 0.8333, 0.1667, 0.1137], ["N", 0.1667, 0.6667, 0.1277], ["N", 0.3333, 1.0, 0.1277], ["N", 0.1667, 0.1667, 0.1277], ["N", 0.3333, 0.5, 0.1277], ["N", 0.5, 0.8333, 0.1277], ["N", 0.5, 0.3333, 0.1277], ["N", 0.6667, 0.6667, 0.1277], ["N", 0.8333, 1.0, 0.1277], ["N", 0.6667, 0.1667, 0.1277], ["N", 0.8333, 0.5, 0.1277], ["N", 0.0, 0.8333, 0.1277], ["N", 1.0, 0.3333, 0.1277], ["Ga", 0.1667, 0.6667, 0.1706], ["Ga", 0.3333, 1.0, 0.1706], ["Ga", 0.1667, 0.1667, 0.1706], ["Ga", 0.3333, 0.5, 0.1706], ["Ga", 0.5, 0.8333, 0.1706], ["Ga", 0.5, 0.3333, 0.1706], ["Ga", 0.6667, 0.6667, 0.1706], ["Ga", 0.8333, 1.0, 0.1706], ["Ga", 0.6667, 0.1667, 0.1706], ["Ga", 0.8333, 0.5, 0.1706], ["Ga", 0.0, 0.8333, 0.1706], ["Ga", 1.0, 0.3333, 0.1706], ["N", 0.0, 0.5, 0.1846], ["N", 0.1667, 0.8333, 0.1846], ["N", 0.0, 0.0, 0.1846], ["N", 0.1667, 0.3333, 0.1846], ["N", 0.3333, 0.6667, 0.1846], ["N", 0.3333, 0.1667, 0.1846], ["N", 0.5, 0.5, 0.1846], ["N", 0.6667, 0.8333, 0.1846], ["N", 0.5, 0.0, 0.1846], ["N", 0.6667, 0.3333, 0.1846], ["N", 0.8333, 0.6667, 0.1846], ["N", 0.8333, 0.1667, 0.1846], ["Ga", 0.0, 0.5, 0.2275], ["Ga", 0.1667, 0.8333, 0.2275], ["Ga", 0.0, 0.0, 0.2275], ["Ga", 0.1667, 0.3333, 0.2275], ["Ga", 0.3333, 0.6667, 0.2275], ["Ga", 0.3333, 0.1667, 0.2275], ["Ga", 0.5, 0.5, 0.2275], ["Ga", 0.6667, 0.8333, 0.2275], ["Ga", 0.5, 0.0, 0.2275], ["Ga", 0.6667, 0.3333, 0.2275], ["Ga", 0.8333, 0.6667, 0.2275], ["Ga", 0.8333, 0.1667, 0.2275], ["N", 0.1667, 0.6667, 0.2415], ["N", 0.3333, 1.0, 0.2415], ["N", 0.1667, 0.1667, 0.2415], ["N", 0.3333, 0.5, 0.2415], ["N", 0.5, 0.8333, 0.2415], ["N", 0.5, 0.3333, 0.2415], ["N", 0.6667, 0.6667, 0.2415], ["N", 0.8333, 1.0, 0.2415], ["N", 0.6667, 0.1667, 0.2415], ["N", 0.8333, 0.5, 0.2415], ["N", 0.0, 0.8333, 0.2415], ["N", 1.0, 0.3333, 0.2415], ["H", 0.3333, 1.0, 0.2638], ["H", 0.1667, 0.1667, 0.2638], ["H", 0.3333, 0.5, 0.2638], ["H", 0.5, 0.8333, 0.2638], ["H", 0.6667, 0.6667, 0.2638], ["H", 0.6667, 0.1667, 0.2638], ["H", 0.8333, 0.5, 0.2638], ["H", 0.0, 0.8333, 0.2638], ["H", 1.0, 0.3333, 0.2638], ["O", 0.5517, 0.7275, 0.7671], ["Er", 0.2005, 0.977, 0.8132], ["Ti", 0.0273, 0.5859, 0.7392], ["O", 0.1785, 0.8506, 0.6571], ["O", 0.9734, 0.4984, 0.7784], ["O", 0.9163, 0.1658, 0.8559], ["O", 0.2424, 0.1934, 0.7944], ["O", 0.0985, 0.0467, 0.8463], ["O", 0.1117, 0.8134, 0.8672], ["O", 0.6795, 0.7661, 0.712], ["O", 0.1915, 0.3414, 0.6579], ["Ti", 0.5634, 0.0882, 0.8061], ["O", 0.2041, 0.3507, 0.8329], ["Ti", 0.2531, 0.2766, 0.7548], ["O", 0.2722, 0.932, 0.7133], ["O", 0.48, 0.7351, 0.8534], ["O", 0.4554, 0.9589, 0.8738], ["O", 0.4154, 0.8094, 0.7297], ["O", 0.5696, 0.8673, 0.9095], ["Ti", 0.359, 0.2383, 0.9222], ["Er", 0.8573, 0.0087, 0.6842], ["O", 0.2591, 0.8129, 0.8189], ["O", 0.0309, 0.5461, 0.9596], ["O", 0.271, 0.2115, 0.7189], ["Er", 0.1037, 0.984, 0.8913], ["Ti", 0.0499, 0.1732, 0.8327], ["O", 0.4828, 0.9802, 0.6555], ["Ti", 0.4448, 0.9177, 0.9141], ["O", 0.4428, 0.3382, 0.8467], ["Ti", 0.3615, 0.367, 0.8153], ["O", 0.5233, 0.5161, 0.9586], ["O", 0.9407, 0.7742, 0.9097], ["O", 0.771, 0.6557, 0.8607], ["Ti", 0.6403, 0.1292, 0.6714], ["O", 0.943, 0.1032, 0.7983], ["O", 0.6562, 0.2899, 0.6516], ["Er", 0.7809, 0.4496, 0.6834], ["Ti", 0.6759, 0.1786, 0.9438], ["O", 0.8253, 0.1689, 0.9587], ["O", 0.9933, 0.963, 0.716], ["O", 0.4236, 0.1003, 0.8252], ["O", 0.6604, 0.003, 0.7035], ["O", 0.7272, 0.0007, 0.7568], ["O", 0.8941, 0.9788, 0.906], ["Er", 0.7914, 0.2015, 0.7336], ["O", 0.3721, 0.6675, 0.9602], ["O", 0.6788, 0.8241, 0.9586], ["O", 0.4117, 0.4254, 0.7723], ["O", 0.68, 0.3357, 0.9594], ["Ti", 0.9871, 0.8626, 0.7465], ["O", 0.9766, 0.9914, 0.9586], ["Er", 0.278, 0.7425, 0.8621], ["O", 0.8, 0.6373, 0.6558], ["Ti", 0.7865, 0.4165, 0.7901], ["Ti", 0.5119, 0.6551, 0.9369], ["O", 0.9449, 0.2128, 0.7045], ["O", 0.6666, 0.6728, 0.9133], ["O", 0.8452, 0.83, 0.7732], ["Ti", 0.1018, 0.6541, 0.8074], ["O", 0.5278, 0.3719, 0.9031], ["O", 0.1669, 0.6011, 0.7143], ["Er", 0.3756, 0.3691, 0.6836], ["Ti", 0.6017, 0.8604, 0.7319], ["Ti", 0.4948, 0.714, 0.8126], ["O", 0.6602, 0.2341, 0.704], ["O", 0.6634, 0.1748, 0.9055], ["O", 0.0093, 0.0079, 0.6553], ["O", 0.8576, 0.4998, 0.8937], ["O", 0.3965, 0.515, 0.719], ["O", 0.7922, 0.1316, 0.6533], ["O", 0.189, 0.1996, 0.9091], ["O", 0.0252, 0.3675, 0.9032], ["O", 0.2865, 0.6337, 0.6558], ["O", 0.337, 0.1841, 0.6569], ["O", 0.9541, 0.6968, 0.7301], ["Er", 0.6589, 0.9649, 0.8614], ["O", 0.8336, 0.689, 0.9602], ["Er", 0.1773, 0.0203, 0.6833], ["O", 0.5102, 0.5357, 0.6521], ["O", 0.5112, 0.0182, 0.9558], ["Er", 0.5343, 0.5548, 0.873], ["Er", 0.5134, 0.1922, 0.868], ["O", 0.7144, 0.5194, 0.7751], ["Ti", 0.8339, 0.843, 0.9353], ["O", 0.2797, 0.7563, 0.9105], ["Er", 0.083, 0.4168, 0.6846], ["Er", 0.592, 0.5693, 0.743], ["Ti", 0.3042, 0.8953, 0.7498], ["Er", 0.7252, 0.5165, 0.9301], ["O", 0.1499, 0.3485, 0.9583], ["O", 0.7014, 0.2295, 0.7811], ["O", 0.7947, 0.4561, 0.8271], ["Ti", 0.9295, 0.6745, 0.8773], ["O", 0.3416, 0.0838, 0.9027], ["O", 0.6947, 0.8244, 0.6549], ["O", 0.8993, 0.4283, 0.7212], ["O", 0.0009, 0.7414, 0.809], ["O", 0.1569, 0.9376, 0.7651], ["Ti", 0.6619, 0.6588, 0.6732], ["Er", 0.3146, 0.7989, 0.6822], ["Er", 0.7741, 0.6669, 0.8135], ["O", 0.3907, 0.5576, 0.9076], ["O", 0.3203, 0.6153, 0.802], ["Er", 0.1762, 0.534, 0.9321], ["O", 0.9621, 0.4716, 0.6571], ["O", 0.738, 0.843, 0.8248], ["Ti", 0.7846, 0.947, 0.7909], ["O", 0.3494, 0.1897, 0.9596], ["O", 0.6252, 0.5024, 0.7002], ["O", 0.1905, 0.7094, 0.7652], ["O", 0.442, 0.0174, 0.7719], ["O", 0.1523, 0.3579, 0.7535], ["Er", 0.0025, 0.19, 0.928], ["O", 0.0766, 0.5596, 0.8437], ["Er", 0.3093, 0.586, 0.7529], ["O", 0.5902, 0.9358, 0.8108], ["O", 0.6738, 0.1661, 0.8435], ["O", 0.5326, 0.5684, 0.821], ["Er", 0.9072, 0.3633, 0.8656]]}, "definitions": "The barrier for holes is the channel's valence edge less the insulator's, and that for electrons is the insulator's conduction edge less the channel's. By our own rule, the glass's valence edge passes over one filled level for every 20 anions, which in oxides usually puts it 0.2 to 0.7 eV under the highest, and with nitrogen can put it further. Its conduction edge passes over up to as many empty levels that are spread over fewer than ten atoms.", "run_times": ["r²SCAN and HSE06 on the channel's crystal in our DFT code (4 atoms): 11 s on 16 vCPUs (Intel Xeon).", "melt, quench and vibrations of the glass with PET-MAD, 6 runs (99 atoms): 1,523 to 1,860 s each on 4 vCPUs (AMD EPYC).", "r²SCAN relaxation of the glass in our DFT code, 6 runs (99 atoms): 269 to 565 s each on 16 vCPUs (Intel Xeon).", "levels of the glass in our DFT code, once with HSE06 and twice with dielectric-dependent PBE0, 6 runs (99 atoms): 310 to 851 s each on 16 vCPUs (Intel Xeon).", "melt and quench of the insulator on the channel with PET-MAD, 10 runs (287 atoms): 720 to 1,606 s each on 16 vCPUs (AMD EPYC, Intel Xeon).", "r²SCAN relaxation of the stack in our DFT code, 10 runs (377 atoms): 509 to 1,516 s each on 16 vCPUs (AMD EPYC, Intel Xeon)."]}